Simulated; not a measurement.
{"material": "amorphous SiO₂/largely crystalline HfO₂ with an oxide layer of 75% La and 25% P", "family": "dipole layers between amorphous silica and largely crystalline hafnia", "design": {"dopant": "La", "codopant": "P", "share": 25}, "added_cations_1e14_per_cm2": {"La": 5.44, "P": 1.81}, "method": "Learned potentials made this structure. NEP89 quenched the two films, and PET-MAD relaxed them, and then, with every mass set to 25 u, melted the middle of the stack at 5000 K, held it at 3200 K for 4.5 ps, cooled it to 1400 K in 9 ps and then to 100 K, and relaxed it. r²SCAN at 500 eV (PAW, Γ point, dipole correction) then relaxed it for up to 12 steps, towards 0.12 eV/Å. Atoms tagged 0 stayed where the potentials put them, and those tagged 2 moved as one body. The undoped stacks' and crystalline oxides' values were calculated beforehand in the DFT code, with the same PAW files. A threshold shift is the vacuum step of a blank, which is the same stack with a layer of HfO₂, less this stack's. In trials with P alone, no chain of bonds joined the silica to the hafnia in 3 of 16 cells. The shift of such a cell is that of two separate faces with the oxide between them, and not of a bonded gate stack.", "check_against_measurements": "This method missed its check: for six elements, differences between mean shifts were 0.32 V off, where 0.25 was allowed and predicting no change gives 0.44. That supports a large change's direction, and not its size. The other quantities are unchecked. No measured shift was compared for P.", "limits": "There is no silicon channel, gate metal or fixed charge, and the layer was put at the interface by hand. The potentials have no explicit long-range electrostatics. PET-MAD's energies favour large dipoles more than r²SCAN's do, so it probably exaggerates differences between layers. The slab's free faces can set its gap. The melt's height is fixed by an assumed volume for each oxide, which the added thickness mostly repeats.", "note": "This is one small glass. Its step scatters from glass to glass by 0.6 to 1.2 V, depending on the layer, so only the mean of many is a prediction. A state's shares are as the DFT code divides it among the atoms, and another division would give other shares.", "zero_of_the_shifts": "The blank only adds HfO₂ to HfO₂, which should shift nothing, yet its vacuum step lies 0.26 ± 0.05 V from that of the stack with no layer, for an unknown cause. So the zero of these shifts is unsure by about that much, and those from the blank were mostly more negative than the measured ones.", "threshold_shift_of_all_cells_V": {"mean": -0.515, "standard_error": 0.074, "cells": 128, "mean_from_the_stack_with_no_layer": -0.25}, "r2SCAN": {"vacuum_step_hafnia_less_silica_eV": -1.77, "slab_gap_eV": 3.661, "highest_filled_state_shares": {"Si": 0.0, "O": 0.95, "Hf": 0.0, "P": 0.03, "La": 0.01}, "lowest_empty_state_shares": {"Si": 0.0, "O": 0.38, "Hf": 0.61, "P": 0.0, "La": 0.0}, "threshold_shift_V": 0.351, "largest_force_left_eV_per_angstrom": 0.087, "dopants": {"La": {"effective_coordination_number": 5.15, "oxygen_bond_angstrom": 2.42, "share_of_its_oxygens_on_Si": 0.48, "share_of_its_oxygens_on_Hf": 0.48}, "P": {"effective_coordination_number": 3.83, "oxygen_bond_angstrom": 1.541, "share_of_its_oxygens_on_Si": 0.12, "share_of_its_oxygens_on_Hf": 0.25}}, "Si_O_Si_bridges": 41, "oxygens_on_one_Si": 14, "O_O_bonds": 0}, "structure_from_the_learned_potentials": {"cell_angstrom": [10.5, 10.5, 30.0], "elements": "Si O O Si Si Si Si O O Si Si O Si O O O O O O Si O O Si O O O O Si O Si O Si O O O O O O Si O O O Si O Si O Si Si O Si O Si Si O O Si O O O O O O O Si O Si O O O O O O O O O Hf Hf Hf O O O Hf O Hf O Hf O Hf Hf Hf O O O Hf O O Hf Hf O O Hf Hf O O O Hf O O Hf O O Hf O O O O O Hf Hf O O Hf O O Hf O O Hf Hf O O O O O O O O O O O Hf O O O P La O O La O O O O O O La La O O O O La P O O La", "tags": "0001100000110101011101100110010111110111010011111000110111100100101010101212122222122221221121121121212111221112112121221122122221112112112111221111111111111111111111", "positions_angstrom": [[0.76, 0.581, 6.021], [4.452, 4.374, 8.187], [8.65, 3.185, 6.91], [4.521, 1.018, 11.521], [9.122, 3.026, 10.149], [4.683, 7.5, 6.72], [5.706, 1.906, 6.114], [0.191, 9.733, 6.728], [2.17, 0.05, 5.369], [8.631, 1.666, 6.321], [6.302, 6.244, 10.684], [4.797, 6.971, 10.535], [9.533, 9.768, 7.87], [10.395, 8.866, 20.873], [4.379, 6.017, 6.108], [10.212, 1.804, 10.119], [1.183, 1.844, 6.946], [7.673, 2.198, 9.955], [2.294, 2.436, 17.03], [1.251, 9.136, 19.953], [5.341, 3.475, 5.849], [6.128, 10.406, 9.248], [4.774, 3.989, 11.738], [3.704, 10.429, 7.624], [3.813, 7.754, 8.076], [5.666, 2.48, 15.412], [9.093, 3.55, 11.721], [9.352, 4.511, 7.514], [2.787, 3.875, 6.21], [9.118, 2.796, 13.186], [4.206, 8.718, 5.73], [7.115, 3.123, 15.47], [10.416, 9.839, 9.201], [7.105, 6.584, 17.907], [0.089, 3.242, 13.913], [2.062, 8.363, 13.016], [7.197, 1.58, 5.571], [7.049, 6.685, 12.035], [3.162, 4.441, 9.248], [6.018, 4.613, 10.839], [8.646, 0.603, 7.564], [3.513, 4.07, 10.748], [1.56, 3.396, 7.158], [2.054, 3.38, 8.703], [3.479, 7.322, 9.61], [4.685, 4.91, 13.042], [2.209, 9.401, 11.73], [1.045, 7.904, 14.304], [2.668, 8.482, 10.446], [7.62, 7.162, 7.869], [9.89, 1.242, 5.328], [4.726, 0.668, 8.654], [7.14, 0.652, 10.345], [3.455, 10.422, 12.119], [8.622, 8.436, 7.866], [10.116, 0.221, 10.511], [7.127, 6.684, 9.35], [4.008, 1.234, 9.971], [6.09, 0.563, 11.604], [9.582, 4.357, 9.11], [0.354, 4.46, 6.879], [0.761, 10.135, 11.535], [4.675, 0.869, 5.394], [4.265, 4.461, 6.563], [9.995, 7.785, 13.884], [3.661, 10.243, 5.998], [2.594, 5.974, 9.374], [8.454, 5.859, 7.285], [2.541, 3.192, 14.303], [5.608, 1.663, 7.731], [7.915, 3.57, 14.037], [6.298, 7.531, 6.982], [2.194, 7.811, 19.918], [6.606, 1.646, 24.67], [3.45, 0.395, 18.306], [5.168, 1.645, 23.144], [8.894, 1.909, 18.209], [10.424, 5.14, 23.14], [6.281, 10.394, 22.857], [9.051, 5.139, 24.608], [3.755, 6.9, 22.665], [10.418, 1.644, 23.141], [9.56, 5.444, 15.846], [5.166, 8.646, 23.15], [3.753, 10.398, 22.662], [7.754, 10.393, 24.242], [9.013, 3.385, 22.657], [3.841, 6.821, 20.58], [7.756, 6.893, 24.242], [7.757, 3.39, 24.24], [4.134, 5.792, 16.147], [5.276, 8.451, 16.873], [3.795, 8.65, 24.622], [5.39, 5.368, 17.554], [7.551, 5.114, 20.625], [9.006, 6.895, 22.657], [4.235, 10.465, 20.188], [8.745, 10.363, 20.415], [1.354, 8.645, 24.669], [10.098, 3.698, 18.15], [2.504, 6.895, 24.246], [6.657, 3.417, 20.228], [6.29, 3.393, 22.849], [1.862, 2.902, 19.694], [1.693, 5.708, 17.86], [3.586, 3.54, 20.513], [1.04, 3.392, 22.849], [6.612, 5.141, 24.67], [0.817, 4.823, 19.417], [10.311, 5.328, 21.072], [4.467, 6.708, 18.715], [2.506, 3.392, 24.243], [2.5, 5.227, 20.548], [4.713, 8.627, 21.024], [1.033, 6.894, 22.856], [8.188, 2.163, 16.26], [1.031, 10.396, 22.856], [8.746, 6.606, 20.579], [2.502, 10.396, 24.246], [9.047, 8.645, 24.612], [6.941, 4.647, 16.144], [6.98, 8.802, 18.229], [3.797, 1.645, 24.618], [3.762, 3.391, 22.661], [8.613, 5.163, 17.509], [6.282, 6.896, 22.858], [1.36, 5.142, 24.669], [10.418, 8.645, 23.142], [5.173, 5.142, 23.145], [1.001, 9.436, 18.381], [4.993, 5.036, 21.086], [5.812, 10.022, 19.099], [9.003, 10.395, 22.655], [9.695, 6.269, 18.83], [4.949, 3.799, 18.926], [6.607, 8.644, 24.672], [2.142, 10.427, 20.408], [10.472, 1.167, 17.147], [1.354, 1.648, 24.671], [7.554, 3.57, 18.452], [1.55, 1.158, 18.491], [7.737, 1.676, 20.239], [3.8, 5.144, 24.614], [9.047, 1.64, 24.615], [1.469, 2.372, 13.529], [1.278, 4.356, 15.992], [6.269, 7.583, 14.699], [7.393, 9.331, 16.093], [8.203, 6.271, 13.935], [1.212, 8.968, 15.524], [9.039, 1.226, 13.362], [1.594, 2.273, 12.076], [8.52, 10.39, 10.788], [4.672, 2.446, 12.266], [8.374, 10.317, 18.384], [2.564, 7.756, 17.321], [4.096, 6.716, 13.94], [7.868, 8.425, 20.116], [1.364, 1.058, 14.356], [4.895, 1.84, 20.897], [5.113, 9.826, 14.812], [9.81, 0.064, 15.236], [6.005, 8.857, 15.554], [10.212, 1.071, 19.795], [1.834, 6.569, 14.842], [3.737, 1.361, 15.668]]}, "structure_after_r2SCAN": {"cell_angstrom": [10.5, 10.5, 30.0], "elements": "Si O O Si Si Si Si O O Si Si O Si O O O O O O Si O O Si O O O O Si O Si O Si O O O O O O Si O O O Si O Si O Si Si O Si O Si Si O O Si O O O O O O O Si O Si O O O O O O O O O Hf Hf Hf O O O Hf O Hf O Hf O Hf Hf Hf O O O Hf O O Hf Hf O O Hf Hf O O O Hf O O Hf O O Hf O O O O O Hf Hf O O Hf O O Hf O O Hf Hf O O O O O O O O O O O Hf O O O P La O O La O O O O O O La La O O O O La P O O La", "tags": "0001100000110101011101100110010111110111010011111000110111100100101010101212122222122221221121121121212111221112112121221122122221112112112111221111111111111111111111", "positions_angstrom": [[0.76, 0.581, 6.021], [4.452, 4.374, 8.187], [8.65, 3.185, 6.91], [4.553, 1.227, 11.504], [9.069, 3.098, 10.116], [4.683, 7.5, 6.72], [5.706, 1.906, 6.114], [0.191, 9.733, 6.728], [2.17, 0.05, 5.369], [8.631, 1.666, 6.321], [6.232, 6.38, 10.686], [4.705, 7.048, 10.528], [9.533, 9.768, 7.87], [10.41, 9.904, 20.608], [4.379, 6.017, 6.108], [10.168, 1.894, 10.061], [1.183, 1.844, 6.946], [7.641, 2.257, 9.874], [2.348, 3.409, 16.875], [1.257, 10.146, 19.647], [5.341, 3.475, 5.849], [6.108, 10.412, 9.288], [4.75, 4.184, 11.773], [3.704, 10.429, 7.624], [3.813, 7.754, 8.076], [5.592, 3.565, 15.398], [8.966, 3.747, 11.601], [9.352, 4.511, 7.514], [2.787, 3.875, 6.21], [8.987, 3.332, 13.165], [4.206, 8.718, 5.73], [7.076, 4.11, 15.337], [10.377, 9.865, 9.217], [7.135, 7.638, 17.685], [-0.037, 3.87, 13.785], [2.118, 8.647, 12.868], [7.197, 1.58, 5.571], [6.836, 7.008, 12.03], [3.144, 4.475, 9.234], [6.028, 4.755, 10.888], [8.646, 0.603, 7.564], [3.537, 4.162, 10.729], [1.56, 3.396, 7.158], [2.054, 3.38, 8.703], [3.408, 7.374, 9.583], [4.611, 5.186, 13.005], [2.241, 9.633, 11.571], [1.066, 8.463, 14.165], [2.65, 8.634, 10.328], [7.62, 7.162, 7.869], [9.89, 1.242, 5.328], [4.726, 0.668, 8.654], [7.128, 0.74, 10.33], [3.479, 10.61, 12.018], [8.622, 8.436, 7.866], [10.09, 0.334, 10.468], [7.104, 6.743, 9.36], [4.069, 1.392, 9.932], [6.108, 0.768, 11.602], [9.582, 4.357, 9.11], [0.354, 4.46, 6.879], [0.812, 10.388, 11.452], [4.675, 0.869, 5.394], [4.265, 4.461, 6.563], [10.038, 8.402, 13.69], [3.661, 10.243, 5.998], [2.542, 6.011, 9.351], [8.454, 5.859, 7.285], [2.404, 3.946, 14.077], [5.608, 1.663, 7.731], [7.849, 4.325, 13.868], [6.298, 7.531, 6.982], [2.184, 8.807, 19.59], [6.616, 2.76, 24.433], [3.482, 1.448, 18.111], [5.178, 2.758, 22.907], [8.846, 2.988, 18.039], [10.433, 6.254, 22.903], [6.29, 11.507, 22.62], [9.06, 6.252, 24.371], [3.764, 8.014, 22.428], [10.428, 2.758, 22.904], [9.564, 6.361, 15.691], [5.175, 9.76, 22.913], [3.762, 11.512, 22.425], [7.763, 11.507, 24.005], [9.022, 4.498, 22.42], [3.846, 7.896, 20.334], [7.766, 8.006, 24.006], [7.766, 4.503, 24.003], [4.238, 6.751, 15.972], [5.243, 9.498, 16.628], [3.804, 9.764, 24.385], [5.471, 6.329, 17.376], [7.583, 6.219, 20.375], [9.016, 8.008, 22.421], [4.264, 11.55, 19.937], [8.745, 11.407, 20.168], [1.364, 9.759, 24.432], [10.038, 4.742, 18.052], [2.513, 8.008, 24.01], [6.652, 4.51, 20.041], [6.299, 4.506, 22.612], [1.862, 3.938, 19.525], [1.737, 6.55, 17.637], [3.589, 4.609, 20.296], [1.049, 4.506, 22.612], [6.621, 6.254, 24.433], [0.838, 5.854, 19.234], [10.328, 6.433, 20.865], [4.53, 7.703, 18.501], [2.515, 4.506, 24.006], [2.514, 6.288, 20.363], [4.703, 9.701, 20.783], [1.042, 8.008, 22.619], [8.11, 3.183, 16.176], [1.04, 11.509, 22.619], [8.788, 7.706, 20.339], [2.511, 11.509, 24.009], [9.056, 9.758, 24.376], [6.989, 5.697, 15.88], [6.968, 9.835, 17.982], [3.806, 2.759, 24.382], [3.771, 4.505, 22.424], [8.635, 6.219, 17.366], [6.291, 8.009, 22.622], [1.369, 6.256, 24.432], [10.427, 9.759, 22.905], [5.182, 6.256, 22.909], [0.985, 10.512, 18.092], [5.018, 6.123, 20.86], [5.858, 11.098, 18.882], [9.012, 11.509, 22.418], [9.762, 7.356, 18.606], [4.935, 4.83, 18.742], [6.616, 9.757, 24.436], [2.161, 11.399, 20.172], [10.47, 2.319, 16.982], [1.364, 2.762, 24.434], [7.463, 4.689, 18.234], [1.554, 2.198, 18.312], [7.739, 2.76, 19.99], [3.81, 6.257, 24.378], [9.056, 2.753, 24.378], [1.347, 3.023, 13.412], [1.132, 5.08, 15.819], [6.121, 8.554, 14.418], [7.429, 10.152, 15.85], [8.149, 7.119, 13.863], [1.248, 9.622, 15.29], [8.891, 1.802, 13.558], [1.415, 2.786, 11.973], [8.51, 10.494, 10.82], [4.641, 2.631, 12.327], [8.399, 11.346, 18.119], [2.629, 8.541, 17.022], [4.161, 7.16, 13.671], [7.873, 9.484, 19.867], [1.34, 1.776, 14.338], [4.918, 2.929, 20.694], [5.262, 10.943, 14.602], [9.874, 0.766, 15.362], [5.987, 9.825, 15.293], [10.212, 2.108, 19.614], [1.857, 7.181, 14.801], [3.78, 2.285, 15.467]]}, "run_times": ["melt and quench of 2 cells with the learned potential PET-MAD, 64 runs (166 atoms): 2,518 to 6,995 s each on 4 vCPUs (AMD EPYC, Intel Xeon).", "r²SCAN relaxation, 128 runs (166 atoms): 120 to 967 s each on 16 vCPUs (AMD EPYC, Intel Xeon).", "HSE06 single point, 4 runs (166 atoms): 465 to 1,938 s each on 16 vCPUs (AMD EPYC, Intel Xeon)."]}